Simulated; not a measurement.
{"formula": "Na2BeF4", "space_group": "Pnma", "property": "spin–orbit splittings at the band edges", "method": {"name": "r²SCAN with spin–orbit coupling", "program": "dft", "known_error": "In our tests on 11 semiconductors with no atom heavier than tellurium, r²SCAN's split-off energies were typically 5% under the measured ones (in Carrier and Wei, arXiv:cond-mat/0403409), while its gaps are usually too narrow, and its spin splittings have had only one test against measurement (Sakano et al., arXiv:1205.3005)."}, "notes": ["The bands, and so the gap, were made self-consistent with spin–orbit coupling, with no atom moved.", "The crystal has an inversion, which with time reversal keeps every level twofold, so no band's spins are split.", "The remaining notes are on the crystal's structure and ground state.", "The gap of a halide in r²SCAN is typically 25 to 35% too narrow, by our tests."], "structure": {"cell": {"a": 10.848, "b": 6.509, "c": 4.863}, "sites": [["Na", "4a", 0, 0, 0], ["Na", "4c", 0.2213, 0.25, 0.4874], ["Be", "4c", 0.4041, 0.25, 0.9258], ["F", "4c", 0.038, 0.25, 0.696], ["F", "4c", 0.4063, 0.25, 0.2426], ["F", "8d", 0.1611, 0.5576, 0.3024]], "relaxed_in": "r²SCAN", "starting_structure": "a calculated one from the Materials Project"}, "values": {"r²SCAN_gap_without_the_coupling_eV": 7.72, "r²SCAN_gap_with_the_coupling_eV": 7.72, "valence_top_at": "Γ", "conduction_bottom_at": "Γ", "valence_spin_splitting_meV": 0, "valence_spin_splitting_coefficient_α_eV_Å": 0, "conduction_spin_splitting_meV": 0, "conduction_spin_splitting_coefficient_α_eV_Å": 0}, "ground_state": {"method": "r²SCAN", "program": "dft", "energy_above_hull_meV_per_atom": 0, "magnetic_order": "none"}, "notes_on_the_results": {"notes": ["Without the coupling, neither edge is a threefold level that lies clear of the other bands, so no split-off energy is given."]}, "run_times": {"this_property": ["r²SCAN+SOC single point with band energies (28 atoms, 36 k-points, with a search for the band edges over many further k-points): 18 s on 16 vCPUs (AMD EPYC)."]}}